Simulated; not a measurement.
{"formula": "NbC", "space_group": "Fm-3m", "property": "relaxed structure and ground state", "method": {"name": "RPBE", "program": "dft", "in_general": "The crystal is relaxed with density functional theory in a plane-wave PAW code, using RPBE, a GGA functional, with spin. DFT starts from a learned potential's guess (PET-MAD or PET-OMat) where that lies near the starting structure, and from the starting structure too where the guess goes far. A few collinear magnetic orders are tried wherever a moment survives, and the relaxation keeps the starting symmetry unless such an order lowers it. All this is at 0 K, for perfectly ordered crystals, without zero-point energy, spin–orbit coupling, a Hubbard U or long-range dispersion forces."}, "values": {"volume_Å3_per_atom": 11.42, "density_g_per_cm3": 7.63, "formation_energy_eV_per_atom": -0.504, "band_gap_eV": 0.0, "magnetic_order": "none"}, "structure": {"cell": {"a": 4.504}, "sites": [["Nb", "4a", 0, 0, 0], ["C", "4b", 0.5, 0.5, 0.5]], "relaxed_in": "RPBE", "starting_structure": "a measured one from the Crystallography Open Database", "before_relaxation": {"space_group": "Fm-3m", "cell": {"a": 4.469}, "sites": [["Nb", "4a", 0, 0, 0], ["C", "4b", 0.5, 0.5, 0.5]]}}, "measured": ["Measured at an unlisted temperature: a = 4.469 Å (Wyckoff, Crystal Structures, volume 1, 1963; COD 9008682). The relaxed volume is 2.4% larger."], "notes_on_the_results": {"notes": ["Relaxed NbC: space group Fm-3m, 2 atoms in the primitive cell, 11.42 Å³ per atom, 7.63 g/cm³", "Neighbours: Nb has 6 C at 2.25 Å and 12 Nb at 3.18 Å [NbC₆ octahedron]. C has 6 Nb at 2.25 Å.", "Formation energy: −0.504 eV per atom, from bcc Nb (space group Im-3m) and graphite (space group P6_3/mmc).", "Magnetism: no moments. No lower state came from starting with parallel spins.", "Band gap (RPBE): none, so it is a metal. The density of states at the Fermi level, averaged over about 0.1 eV, is 0.37 per eV per atom."]}, "run_times": {"this_calculation": ["RPBE single point, 4 runs (2 atoms): from 2 s (13×13×13 k-mesh, light settings) to 4 s (13×13×13 k-mesh, spin-polarised, light settings) on 4 vCPUs, summing to 12 s.", "RPBE relaxation, 2 runs (2 atoms): 5 s (21×21×21 k-mesh, 2 steps) and 11 s (16×16×16 k-mesh, 4 steps) on 4 vCPUs.", "RPBE single point with band energies (2 atoms, 12×12×12 k-mesh, bands at 298 k-points): 4 s on 4 vCPUs (Intel Xeon).", "Together these used 2.1 vCPU-minutes."]}}